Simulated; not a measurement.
{"formula": "BaLa2ZnO5", "space_group": "I4/mcm", "property": "relaxed structure and ground state", "method": {"name": "r²SCAN", "program": "dft", "in_general": "The crystal is relaxed with density functional theory in a plane-wave PAW code, using r²SCAN, a meta-GGA functional, with spin. DFT starts from a learned potential's guess (PET-MAD or PET-OMat) where that lies near the starting structure, and from the starting structure too where the guess goes far. A few collinear magnetic orders are tried wherever a moment survives, and the relaxation keeps the starting symmetry unless such an order lowers it. All this is at 0 K, for perfectly ordered crystals, without zero-point energy, spin–orbit coupling, a Hubbard U or long-range dispersion forces."}, "values": {"volume_Å3_per_atom": 15.35, "density_g_per_cm3": 6.74, "formation_energy_eV_per_atom": -3.07, "cohesive_energy_eV_per_atom": 5.91, "band_gap_eV": 3.59, "least_direct_gap_eV": 3.89, "magnetic_order": "none"}, "structure": {"cell": {"a": 6.905, "c": 11.588}, "sites": [["Ba", "4a", 0, 0, 0.25], ["La", "8h", 0.1747, 0.6747, 0], ["Zn", "4b", 0, 0.5, 0.25], ["O", "4c", 0, 0, 0], ["O", "16l", 0.1452, 0.6452, 0.3661]], "relaxed_in": "r²SCAN", "starting_structure": "a measured one from the Crystallography Open Database", "before_relaxation": {"space_group": "I4/mcm", "cell": {"a": 6.91, "c": 11.598}, "sites": [["Ba", "4a", 0, 0, 0.25], ["La", "8h", 0.1737, 0.6737, 0], ["Zn", "4b", 0, 0.5, 0.25], ["O", "4c", 0, 0, 0], ["O", "16l", 0.1452, 0.6452, 0.3643]]}}, "measured": ["Measured at an unlisted temperature: a = 6.910 Å and c = 11.598 Å (Kaduk et al., Journal of Research of the National Institute of Standards and Technology, 1999; COD 6000290). The relaxed volume is 0.2% smaller. In the measured cell, the relaxed fractional coordinates put every atom within 0.03 Å of its measured place."], "notes_on_the_results": {"notes": ["Relaxed BaLa₂ZnO₅: space group I4/mcm, 18 atoms in the primitive cell, 15.35 Å³ per atom, 6.74 g/cm³", "Neighbours: Ba has 10 O (2 at 2.90 and 8 at 2.97 Å). La has 8 O (2 at 2.35, 2 at 2.55 and 4 at 2.71 Å). Zn has 4 O at 1.95 Å [ZnO₄ tetrahedron, angles 93 to 118°]. O1 has 4 La at 2.55 Å and 2 Ba at 2.90 Å. O2 has 1 Zn at 1.95 Å, 3 La (1 at 2.35 and 2 at 2.71 Å) and 2 Ba at 2.97 Å. The shortest La–Zn distance is 3.36 Å, La–La 3.41 Å, Ba–Zn 3.45 Å and Ba–La 3.86 Å.", "Formation energy: −3.070 eV per atom, from bcc Ba (space group Im-3m), double hcp La (space group P6_3/mmc), hcp Zn (space group P6_3/mmc) and O₂ molecules.", "Magnetism: no moments survive from a start with parallel spins.", "Band gap (r²SCAN): 3.59 eV, indirect, from Γ to the zone-boundary point k = (0, 0, 1). The least direct gap is 3.89 eV, at a point near k = (0, 0, 0.47). Here k is in the reciprocal axes of the conventional cell."]}, "run_times": {"this_calculation": ["r²SCAN single point, 2 runs (18 atoms): 13 s (32 k-points, spin-polarised) and 13 s (128 k-points) on 4 vCPUs (Intel Xeon).", "r²SCAN relaxation (18 atoms, 32 k-points, 5 steps): 13 s on 4 vCPUs (Intel Xeon).", "r²SCAN single point with band energies, 3 runs (18 atoms, 32 k-points): from 6 s (bands at 5 k-points) to 16 s (bands at 42 k-points) on 4 vCPUs, summing to 29 s.", "Together these used 4.5 vCPU-minutes."]}}